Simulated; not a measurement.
{"formula": "ScGa2", "space_group": "Imma", "property": "orbital make-up of the electronic states", "method": {"name": "r²SCAN, with Löwdin's projections of the states", "program": "our DFT code", "known_error": "In our tests on 61 crystals, our DFT code and VASP agreed within 0.05 eV on a centre and 1 point on a share nine times in ten, but another choice of orbitals often changes a share by 10 to 60% of itself, and typically moves a centre by 0.1 eV, or by 0.3 for an early metal's d and 0.7 for a metal's p."}, "notes": ["Our DFT code projects the states on free atoms' orbitals, made orthogonal by Löwdin's method, and our own script averages over energy, so counts and shares are approximate.", "A shell's centre is the mean energy of the middle 80% of its filled states, over all its element's atoms, and its marks are the means around their 10% and 90% points. Its count includes its share of the bonds, so a formally empty shell has one too.", "Energies are from the Fermi level, and states are counted down to −17 eV. A shell may have gaps between its marks, so its centre is a mean and needn't be a level. Weight in a distant band can pull a mark far out, and the centre too.", "Densities of states are of both spins, and are converged to about 5%, except beside narrow peaks and in dips. Those at the Fermi level are averaged over about 0.1 eV, so beside a steep edge they take in its tail.", "The rest of the states lies in shells that aren't named, such as most elements' outer s, or in no orbital, as between the atoms. Most metals' empty p shells aren't projected on, so their neighbours' counts and shares take in part of that weight.", "The d shell of Sc is wide enough to take in part of the neighbours' states, so its weight in the filled states and at the Fermi level can be too high."], "caution": "The crystal's structure or ground state is in some doubt; see the notes after the results.", "values": {"filled_shells": {"Sc 3d": {"electrons_per_atom": 1.9, "centre_eV": -1.66, "lower_mark_eV": -6.0, "upper_mark_eV": -0.2}, "Ga 4s": {"electrons_per_atom": 1.0, "centre_eV": -7.06, "lower_mark_eV": -10.1, "upper_mark_eV": -2.6}, "Ga 4p": {"electrons_per_atom": 2.3, "centre_eV": -3.46, "lower_mark_eV": -8.1, "upper_mark_eV": -0.8}}, "states_at_the_fermi_level_per_eV_per_atom": 0.51, "mean_states_per_eV_per_atom_in_ranges_from_the_fermi_level": {"−1.5 to 0 eV": 0.48, "−0.3 to 0 eV": 0.52, "0 to 0.3 eV": 0.48, "0 to 1.5 eV": 0.41}, "shares_at_the_fermi_level_percent": {"Sc 3d": 65, "Ga 4p": 28, "Ga 4s": 4, "the rest": 4}, "states_at_the_fermi_level_per_eV_per_atom_of_its_element": {"Sc 3d": 1.0, "Ga 4s": 0.027, "Ga 4p": 0.21}}, "structure": {"cell": {"a": 4.072, "b": 6.608, "c": 7.895}, "sites": [["Sc", "4e", 0, 0.25, 0.0624], ["Ga", "8h", 0, 0.0473, 0.6581]], "relaxed_in": "r²SCAN", "starting_structure": "a measured one from the Crystallography Open Database"}, "ground_state": {"method": "r²SCAN", "program": "our DFT code", "energy_above_hull_meV_per_atom": 0, "magnetic_order": "none"}, "notes_on_the_results": {"notes": ["Within 1.5 eV of the Fermi level the density of states, per eV and atom and averaged over about 0.1 eV, is highest (0.72) at the upper end of that range. Within 1.5 eV of the Fermi level it is lowest (0.27) at +0.80 eV.", "The remaining notes are on the crystal's structure and ground state.", "Learned potentials relaxed some other structures of this formula and put them higher, and DFT didn't calculate them, so one may still be lower."]}, "run_times": {"this_property": ["Our DFT code, r²SCAN single point with density of states (6 atoms, 10×10×10 k-mesh, 19×19×19 k-mesh for the density of states): 17 s on 16 vCPUs (AMD EPYC)."]}}